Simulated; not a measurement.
{"material": "Ag(001) on YTaO₄(−111) (M′-fergusonite structure)", "family": "metal films on oxides and halides", "design": {"metal": "Ag(001)", "substrate": "YTaO4(-111)"}, "interface": "Ag(001) on YTaO₄(−111) (M′-fergusonite structure)", "metal_structure": "fcc", "model": "A clean film on a clean face, at 0 K. It is strained to a common cell with at least six of its atoms to a layer, and never to a smaller one or a multiple of that, even where the two lattices match, so it usually meets the face at many different sites. The work of adhesion is the work to part them, or twice the metal's surface energy if that is less. The contact angle follows from it by the Young–Dupré equation.", "method": "r²SCAN+rVV10 with PAW at 450 eV, in the DFT code. The learned potential PET-MAD searched for the face's reconstruction and the film's placing, and DFT relaxed the lowest that it found, with the ceramic's lower half held and the film's outer layers rigid. There is no dipole correction. Each material's crystal and surface energy, and an insulator's band edges, were calculated once beforehand, and aren't among this design's timed runs.", "check_against_measurements": {"summary": "The work of adhesion was compared with published wetting, mostly read at second hand (Harding 1970, Ogino 1973, Li 1992, Gladkikh 2015, and others). Nearly all is of liquid drops, whose works were divided by 0.78, the median ratio of the liquids' measured tensions to the calculated surface energies. On 46 pairs, changes were 0.73 J/m² off, against 0.84 for predicting none, but changes of substrate alone were no better than predicting none, and Fe, Co and Ni on silica came out about 1 J/m² too low. So the least change is supported only for a change of metal. A single contact angle, fitted to all pairs, does better, at 0.60. Pairs that reacted in the laboratory were left out, though some are allowed here, such as Ti on MgO. The angle was not scored, and the height and the barrier are unchecked. Three pairs that were found later, on Y₂O₃ and BaTiO₃, were missed by 0.4 to 0.6 J/m², and leave those figures nearly as they are. Only 16 of the listed crystals were compared, so the rest are unchecked, as are films of Sb, Bi and compounds.", "properties": {"work of adhesion": {"bar": "missed, with an error in a change of 0.73 J/m² where at most 0.45 was allowed, and 73% of signs right where 80% were needed", "least_change_taken_as_resolved": "0.8 J/m²"}}, "failed": {"a work of adhesion's change between two substrates": "an error in a change of 0.68 J/m², against a bar of 0.45 and 0.60 for predicting no change"}}, "known_limit": "The work to part is the strained film's, while the metal's surface energy is the unstrained one. The contact angle, the cap on the work of adhesion and any interface energy therefore mix the two, and may be biased where the strain changes the film's area by over 5%, as it does in this cell. The size of that bias wasn't calculated.", "warnings": ["To fit the cell, the film is strained by over 7% in one direction, far more than a thick film would hold. The work to part is that strained film's, while the metal's surface energy, which sets the contact angle and caps the work of adhesion, is the unstrained one.", "There is no Hubbard U, and no spin unless the metal is a magnet, so electrons that pass to the oxide's cations are poorly described."], "work_of_adhesion_J_per_m2": 0.61, "work_to_part_J_per_m2": 0.61, "work_to_part_before_sides_relax_J_per_m2": 0.69, "work_to_part_by_PET_MAD_J_per_m2": 0.31, "given_back_as_sides_relax_J_per_m2": {"film": 0.01, "ceramic": 0.07}, "contact_angle_degrees": 122, "metal_surface_energy_J_per_m2": 1.29, "ceramic_surface_energy_mean_of_both_faces_J_per_m2": 1.17, "first_layer_above_highest_ceramic_atom_angstrom": 2.18, "first_layer_to_nearest_ceramic_atom": {"Ag–O": {"least_angstrom": 2.41, "mean_angstrom": 2.82, "film_atoms": 12, "film_atoms_near_the_least": 5, "near_means_within_angstrom": 0.35}, "Ag–Ta": {"least_angstrom": 3.24, "mean_angstrom": 3.79, "film_atoms": 12, "film_atoms_near_the_least": 4, "near_means_within_angstrom": 0.35}, "Ag–Y": {"least_angstrom": 3.42, "mean_angstrom": 3.83, "film_atoms": 12, "film_atoms_near_the_least": 8, "near_means_within_angstrom": 0.35}}, "in_the_top_angstrom_of_a_cell_of_the_bare_face": "4 O", "area_angstrom2": 92.4, "film_principal_strains": [0.017, -0.0882], "angle_as_laid_between_film_shortest_in_plane_bond_and_face_shortest_repeat_degrees": 12.0, "k_mesh": [4, 2, 1], "electron_barrier_with_HSE06_edges_eV": 1.69, "ceramic_HSE06_gap_on_its_mesh_eV": 5.75, "barrier_range_over_the_middle_atoms_eV": 0.28, "barrier_definition": "The bulk's HSE06 conduction edge, lined up on the electrostatic potential at the slab's middle atoms, less the slab's r²SCAN+rVV10 Fermi level. The range is the span of those atoms' line-ups. That span is between single sites of a thin, relaxed slab, and isn't the mean's error. In 173 test designs the innermost atoms alone moved the mean by at most about 0.25 eV.", "bulk_HSE06_and_r2SCAN_edges_seconds_on_16_CPUs": 59, "crystals": ["YTaO₄ is indexed in P2/c, with a = 5.103 Å, b = 5.430 Å, c = 5.291 Å, β = 96.4°, as DFT relaxed it. It started from the Crystallography Open Database's entry 1535553, which PET-MAD relaxed first."], "structure_relaxed_by_PET_MAD": {"cell_angstrom": [[-3.605, 6.67, 0.0], [-10.249, -6.67, 0.0], [0.0, 0.0, 28.422]], "elements": ["O", "O", "O", "O", "O", "O", "O", "O", "Ta", "Ta", "Y", "Y", "Y", "Y", "Ta", "Ta", "O", "O", "O", "O", "O", "O", "O", "O", "O", "O", "O", "O", "O", "O", "O", "O", "Ta", "Ta", "Y", "Y", "Y", "Y", "Ta", "Ta", "O", "O", "O", "O", "O", "O", "O", "O", "O", "O", "O", "O", "O", "O", "O", "O", "Ta", "Ta", "Y", "Y", "Y", "Y", "Ta", "Ta", "O", "O", "O", "O", "O", "O", "O", "O", "Ag", "Ag", "Ag", "Ag", "Ag", "Ag", "Ag", "Ag", "Ag", "Ag", "Ag", "Ag", "Ag", "Ag", "Ag", "Ag", "Ag", "Ag", "Ag", "Ag", "Ag", "Ag", "Ag", "Ag", "Ag", "Ag", "Ag", "Ag", "Ag", "Ag", "Ag", "Ag", "Ag", "Ag", "Ag", "Ag", "Ag", "Ag", "Ag", "Ag", "Ag", "Ag", "Ag", "Ag", "Ag", "Ag", "Ag", "Ag"], "positions_angstrom": [[-11.692, -0.645, 5.5], [-4.765, -0.645, 5.5], [-7.869, -0.242, 5.918], [-0.942, -0.242, 5.918], [-2.446, 2.156, 5.817], [-9.373, 2.156, 5.817], [-9.894, -4.074, 6.27], [-6.572, 2.596, 6.27], [-13.033, -1.29, 6.612], [-6.106, -1.29, 6.612], [-4.472, 1.751, 6.638], [-7.794, -4.919, 6.638], [-9.635, -1.751, 6.705], [-2.708, -1.751, 6.705], [-1.087, 1.455, 6.784], [-8.015, 1.455, 6.784], [-4.202, 4.014, 6.606], [-7.524, -2.656, 6.606], [-11.722, -2.226, 7.593], [-4.795, -2.226, 7.593], [-6.146, 0.296, 7.666], [-13.073, 0.296, 7.666], [-2.836, 0.344, 7.735], [-9.763, 0.344, 7.735], [-1.162, 1.886, 8.756], [-8.089, 1.886, 8.756], [-4.503, 2.093, 8.892], [-7.825, -4.577, 8.892], [-9.31, -2.197, 8.924], [-5.988, 4.472, 8.924], [-3.275, 4.917, 9.601], [-6.598, -1.752, 9.601], [-2.845, 0.858, 9.661], [-9.772, 0.858, 9.661], [-11.433, -2.648, 9.783], [-4.506, -2.648, 9.783], [-6.309, 0.554, 9.878], [-9.631, -6.116, 9.878], [-4.646, 3.726, 10.005], [-7.97, -2.947, 10.003], [-11.131, -0.334, 10.155], [-4.193, -0.341, 10.169], [-1.499, 0.118, 10.757], [-8.426, 0.115, 10.754], [-2.984, 2.492, 10.778], [-9.915, 2.484, 10.779], [-9.633, -3.999, 10.929], [-6.348, 2.706, 10.927], [-4.657, 4.218, 11.962], [-7.976, -2.446, 11.966], [-11.534, -2.401, 12.013], [-4.695, -2.394, 12.049], [-6.038, 0.165, 12.094], [-12.967, 0.105, 12.15], [-3.324, 0.596, 13.046], [-10.218, 0.535, 13.037], [-9.716, -3.556, 12.88], [-6.433, 3.142, 12.872], [-8.115, -0.332, 12.969], [-1.23, -0.322, 12.959], [-3.026, 2.837, 13.049], [-6.342, -3.889, 13.021], [-11.618, -0.815, 13.05], [-4.713, -0.753, 13.036], [-11.159, -4.7, 13.37], [-7.847, 1.977, 13.384], [-5.088, 2.452, 13.914], [-8.363, -4.264, 13.884], [-9.845, -1.872, 13.806], [-2.945, -1.813, 13.733], [-12.884, -1.595, 14.212], [-6.024, -1.321, 14.249], [-4.753, 5.606, 16.388], [-6.742, 7.893, 16.518], [-7.496, 5.228, 16.577], [-8.259, 2.612, 16.489], [-9.063, 9.436, 16.323], [-10.3, 5.82, 16.509], [-11.046, 2.808, 16.491], [-12.053, 0.085, 16.557], [-12.918, 6.831, 16.465], [-13.484, 4.212, 16.364], [-4.062, 8.294, 16.221], [-6.061, 10.634, 16.515], [-3.328, 5.964, 18.755], [-5.144, 9.135, 18.715], [-5.99, 6.373, 18.79], [-6.726, 3.584, 18.727], [-7.704, 9.86, 18.694], [-8.572, 7.091, 18.541], [-9.338, 4.214, 18.642], [-10.194, 1.417, 18.78], [-11.168, 7.542, 18.661], [-11.938, 4.824, 18.638], [-12.775, 2.094, 18.618], [-14.593, 5.252, 18.712], [-5.043, 4.767, 20.884], [-6.846, 8.102, 20.884], [-7.652, 5.323, 20.884], [-8.459, 2.544, 20.884], [-9.455, 8.658, 20.884], [-10.262, 5.878, 20.884], [-11.069, 3.1, 20.884], [-11.876, 0.32, 20.884], [-12.871, 6.434, 20.884], [-13.678, 3.655, 20.884], [-4.236, 7.546, 20.884], [-6.038, 10.881, 20.884], [-3.335, 5.878, 22.922], [-5.137, 9.213, 22.922], [-5.944, 6.434, 22.922], [-6.751, 3.655, 22.922], [-7.747, 9.769, 22.922], [-8.554, 6.99, 22.922], [-9.361, 4.211, 22.922], [-10.168, 1.432, 22.922], [-11.163, 7.546, 22.922], [-11.97, 4.767, 22.922], [-12.777, 1.988, 22.922], [-14.58, 5.323, 22.922]]}, "structure_relaxed_by_DFT": {"cell_angstrom": [[-3.605, 6.67, 0.0], [-10.249, -6.67, 0.0], [0.0, 0.0, 28.422]], "elements": ["O", "O", "O", "O", "O", "O", "O", "O", "Ta", "Ta", "Y", "Y", "Y", "Y", "Ta", "Ta", "O", "O", "O", "O", "O", "O", "O", "O", "O", "O", "O", "O", "O", "O", "O", "O", "Ta", "Ta", "Y", "Y", "Y", "Y", "Ta", "Ta", "O", "O", "O", "O", "O", "O", "O", "O", "O", "O", "O", "O", "O", "O", "O", "O", "Ta", "Ta", "Y", "Y", "Y", "Y", "Ta", "Ta", "O", "O", "O", "O", "O", "O", "O", "O", "Ag", "Ag", "Ag", "Ag", "Ag", "Ag", "Ag", "Ag", "Ag", "Ag", "Ag", "Ag", "Ag", "Ag", "Ag", "Ag", "Ag", "Ag", "Ag", "Ag", "Ag", "Ag", "Ag", "Ag", "Ag", "Ag", "Ag", "Ag", "Ag", "Ag", "Ag", "Ag", "Ag", "Ag", "Ag", "Ag", "Ag", "Ag", "Ag", "Ag", "Ag", "Ag", "Ag", "Ag", "Ag", "Ag", "Ag", "Ag"], "positions_angstrom": [[-11.692, -0.645, 5.5], [-4.765, -0.645, 5.5], [-7.869, -0.242, 5.918], [-0.942, -0.242, 5.918], [-2.446, 2.156, 5.817], [-9.373, 2.156, 5.817], [-9.894, -4.074, 6.27], [-6.572, 2.596, 6.27], [-13.033, -1.29, 6.612], [-6.106, -1.29, 6.612], [-4.472, 1.751, 6.638], [-7.794, -4.919, 6.638], [-9.635, -1.751, 6.705], [-2.708, -1.751, 6.705], [-1.087, 1.455, 6.784], [-8.015, 1.455, 6.784], [-4.202, 4.014, 6.606], [-7.524, -2.656, 6.606], [-11.722, -2.226, 7.593], [-4.795, -2.226, 7.593], [-6.146, 0.296, 7.666], [-13.073, 0.296, 7.666], [-2.836, 0.344, 7.735], [-9.763, 0.344, 7.735], [-1.162, 1.886, 8.756], [-8.089, 1.886, 8.756], [-4.503, 2.093, 8.892], [-7.825, -4.577, 8.892], [-9.31, -2.197, 8.924], [-5.988, 4.472, 8.924], [-3.275, 4.917, 9.601], [-6.598, -1.752, 9.601], [-2.845, 0.858, 9.661], [-9.772, 0.858, 9.661], [-11.433, -2.648, 9.783], [-4.506, -2.648, 9.783], [-6.309, 0.554, 9.878], [-9.631, -6.116, 9.878], [-4.649, 3.719, 10.012], [-7.972, -2.951, 10.012], [-11.139, -0.34, 10.075], [-4.205, -0.343, 10.096], [-1.495, 0.109, 10.733], [-8.421, 0.108, 10.728], [-2.983, 2.499, 10.768], [-9.914, 2.497, 10.768], [-9.657, -4.006, 10.889], [-6.354, 2.676, 10.882], [-4.708, 4.211, 11.927], [-8.026, -2.445, 11.928], [-11.51, -2.359, 12.017], [-4.633, -2.366, 12.012], [-6.013, 0.136, 12.1], [-12.933, 0.105, 12.139], [-3.31, 0.538, 12.996], [-10.228, 0.517, 12.968], [-9.745, -3.558, 12.844], [-6.436, 3.117, 12.833], [-8.115, -0.361, 12.976], [-1.194, -0.364, 12.986], [-3.03, 2.823, 13.045], [-6.352, -3.86, 13.035], [-11.636, -0.807, 13.138], [-4.718, -0.792, 13.086], [-11.172, -4.715, 13.324], [-7.864, 1.968, 13.328], [-5.098, 2.372, 13.835], [-8.382, -4.27, 13.839], [-9.875, -1.902, 13.823], [-2.954, -1.88, 13.777], [-13.12, -1.692, 14.047], [-6.189, -1.557, 14.066], [-4.986, 5.064, 16.276], [-6.839, 7.923, 16.231], [-7.659, 5.265, 16.281], [-8.43, 2.54, 16.272], [-9.357, 8.863, 16.215], [-10.265, 5.971, 16.266], [-11.086, 2.972, 16.264], [-11.932, 0.178, 16.206], [-12.89, 6.582, 16.256], [-13.642, 3.864, 16.265], [-4.187, 7.81, 16.196], [-6.091, 10.691, 16.247], [-3.316, 5.948, 18.379], [-5.127, 9.266, 18.41], [-5.931, 6.483, 18.456], [-6.732, 3.691, 18.402], [-7.735, 9.813, 18.364], [-8.547, 7.018, 18.371], [-9.359, 4.218, 18.375], [-10.166, 1.453, 18.432], [-11.136, 7.59, 18.385], [-11.949, 4.825, 18.36], [-12.768, 2.046, 18.367], [-14.576, 5.356, 18.424], [-5.029, 4.806, 20.55], [-6.832, 8.141, 20.55], [-7.639, 5.362, 20.55], [-8.446, 2.583, 20.55], [-9.441, 8.697, 20.55], [-10.248, 5.918, 20.55], [-11.055, 3.139, 20.55], [-11.862, 0.36, 20.55], [-12.858, 6.474, 20.55], [-13.665, 3.695, 20.55], [-4.222, 7.585, 20.55], [-6.025, 10.92, 20.55], [-3.321, 5.918, 22.587], [-5.124, 9.253, 22.587], [-5.931, 6.474, 22.587], [-6.738, 3.695, 22.587], [-7.733, 9.808, 22.587], [-8.54, 7.03, 22.587], [-9.347, 4.25, 22.587], [-10.154, 1.472, 22.587], [-11.15, 7.585, 22.587], [-11.956, 4.806, 22.587], [-12.764, 2.027, 22.587], [-14.566, 5.362, 22.587]]}, "run_times": ["search of a film's placings with PET-MAD (120 atoms): 105 s on 16 vCPUs (Intel Xeon).", "r²SCAN+rVV10 relaxation of a slab, 5 runs (48 to 120 atoms): 30 to 949 s each on 16 vCPUs (AMD EPYC).", "r²SCAN+rVV10 levels of a slab (120 atoms): 94 s on 16 vCPUs (AMD EPYC)."]}